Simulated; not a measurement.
{"formula": "K2Li14Zr3O14", "space_group": "Immm", "property": "phonon spectrum", "method": {"name": "harmonic phonons by finite displacements in r²SCAN", "program": "The DFT code for the forces and phonopy 4.13 for the interpolation, with our own scripts for the force constants and sums", "known_error": "In our tests of r²SCAN on insulators without moments, the highest optical frequency at Γ, without any longitudinal shift, was typically 1.3% from the measured one (91 crystals) and the entropy at 298 K 1.2% (62), with nine in ten within about 6 and 4%, but one soft polar mode was 30% too low."}, "notes": ["The force constants are from frozen waves at 5 distinct wavevectors, on a superlattice that is at least 14 Å across.", "The LO–TO splitting is from Born charges and ε∞ found by perturbation theory with r²SCAN.", "The optical frequencies at Γ are without the shift of the longitudinal modes.", "The sums over the modes are given whether or not the crystal survives to each temperature, and leave out anharmonicity and thermal expansion.", "An instability between the calculated wavevectors could be missed, as could a weak one to a uniform strain.", "The Debye temperature is that of a Debye spectrum with the same mean frequency, and can lie far from the usual one, which rests on the sound waves.", "The dispersion's lines are in the reciprocal axes of the conventional cell, and run from Γ up to the wave that doubles the primitive cell. A point with * is interpolated, which is least sure for the lowest branches, and can make a real mode imaginary. At ζ = 0 the longitudinal modes have their shift for that direction. Only the lowest and the highest modes are listed, and … stands for the rest.", "Wavevectors q are in the reciprocal axes of the conventional cell.", "The remaining notes are on the crystal's structure and ground state.", "The gap in r²SCAN is typically 20 to 30% too narrow, by our tests."], "structure": {"cell": {"a": 7.25, "b": 7.773, "c": 12.468}, "sites": [["K", "4e", 0.2623, 0, 0], ["Li", "4g", 0, 0.3458, 0], ["Li", "8l", 0, 0.3581, 0.2706], ["Li", "16o", 0.2274, 0.3411, 0.1354], ["Zr", "2c", 0.5, 0.5, 0], ["Zr", "4i", 0, 0, 0.2277], ["O", "4f", 0.2121, 0.5, 0], ["O", "8l", 0, 0.1799, 0.3721], ["O", "8l", 0, 0.2093, 0.129], ["O", "8m", 0.2863, 0, 0.2453]], "relaxed_in": "r²SCAN", "starting_structure": "a measured one from the Crystallography Open Database"}, "values": {"has_imaginary_modes": false, "highest_frequency_cm-1": 780, "optical_frequencies_at_gamma_cm-1": [46, 78, 86, 94, 113, 123, 129, 130, 136, 167, 175, 178, 187, 217, 221, 222, 237, 246, 247, 248, 249, 250, 251, 272, 275, 280, 282, 286, 287, 287, 295, 299, 312, 320, 323, 327, 327, 334, 349, 353, 353, 357, 358, 360, 376, 378, 380, 397, 406, 415, 416, 421, 425, 446, 448, 449, 465, 469, 471, 482, 483, 486, 492, 499, 507, 509, 513, 516, 517, 521, 524, 534, 536, 538, 551, 554, 555, 561, 563, 569, 571, 575, 578, 579, 593, 600, 602, 614, 618, 623, 630, 641, 683, 702, 736, 743], "highest_longitudinal_frequency_at_gamma_cm-1": 760, "frequencies_at_zone_boundary_cm-1": {"q = (1/2, 0, 1/2)": [55, 73, 86, 93, 99, 107, 113, 115, 116, 118, 138, 159, 161, 164, 168, 178, 204, 225, 226, 231, 233, 242, 242, 245, 249, 252, 262, 280, 284, 285, 287, 299, 301, 306, 308, 319, 321, 325, 329, 334, 344, 347, 351, 353, 354, 362, 366, 377, 378, 385, 385, 405, 414, 420, 424, 426, 436, 445, 450, 469, 470, 475, 478, 493, 493, 501, 502, 505, 508, 515, 516, 520, 524, 528, 531, 533, 535, 543, 553, 554, 558, 572, 574, 575, 575, 582, 583, 595, 612, 612, 614, 626, 630, 670, 675, 727, 727, 739, 765], "q = (0, 0, 1)": [68, 70, 77, 86, 89, 98, 115, 124, 124, 124, 135, 156, 156, 168, 172, 190, 202, 212, 228, 229, 232, 232, 237, 244, 245, 262, 265, 275, 278, 280, 282, 286, 295, 302, 313, 313, 320, 321, 327, 341, 341, 343, 346, 354, 356, 358, 370, 386, 394, 394, 395, 410, 412, 417, 420, 421, 432, 438, 458, 460, 473, 478, 480, 488, 499, 502, 504, 505, 510, 511, 521, 525, 529, 531, 532, 537, 538, 540, 547, 551, 560, 562, 572, 575, 576, 587, 593, 602, 613, 614, 622, 637, 640, 650, 678, 682, 705, 706, 780], "q = (0, 1/2, 1/2)": [69, 70, 79, 86, 86, 104, 109, 115, 134, 141, 147, 151, 152, 168, 177, 202, 204, 208, 217, 220, 233, 246, 251, 259, 259, 266, 266, 273, 273, 274, 282, 284, 287, 287, 303, 306, 312, 318, 320, 332, 333, 341, 349, 353, 354, 372, 381, 384, 390, 393, 406, 408, 412, 414, 415, 437, 443, 447, 449, 454, 457, 476, 478, 482, 491, 499, 499, 510, 510, 514, 521, 522, 529, 529, 535, 537, 539, 546, 553, 555, 557, 563, 574, 576, 577, 581, 593, 600, 608, 608, 628, 632, 636, 652, 683, 698, 710, 726, 747], "q = (1/2, 1/2, 0)": [77, 83, 85, 90, 93, 96, 108, 120, 123, 142, 152, 167, 171, 172, 175, 183, 203, 219, 220, 223, 236, 244, 247, 250, 258, 262, 268, 272, 274, 274, 280, 284, 295, 299, 300, 300, 317, 324, 325, 327, 344, 346, 349, 350, 364, 371, 378, 382, 388, 388, 393, 398, 402, 421, 424, 439, 446, 448, 448, 452, 457, 479, 481, 487, 494, 497, 498, 499, 515, 516, 523, 524, 525, 527, 530, 531, 537, 538, 552, 553, 557, 562, 568, 571, 576, 583, 588, 603, 603, 608, 624, 631, 651, 670, 695, 713, 726, 727, 750]}, "dispersion_cm-1": {"(ζ, 0, 0)": {"ζ = 0": [0, 0, 0, 46, 86, 87, 94, 113, 123, 129, 130, 136, 167, 175, 178, 187, 217, "…", 683, 702, 736, 743, 760], "ζ = 1/2*": [53, 74, 85, 92, 98, 111, 112, 113, 114, 125, 143, 148, 157, 160, 171, "…", 695, 709, 737, 737, 764], "ζ = 1": [68, 70, 77, 86, 89, 98, 115, 124, 124, 124, 135, 155, 156, 168, 172, "…", 678, 682, 705, 706, 780]}, "(0, ζ, 0)": {"ζ = 0": [0, 0, 0, 46, 78, 94, 102, 113, 123, 129, 130, 136, 167, 175, 178, 187, 217, "…", 683, 702, 736, 736, 743], "ζ = 1/2*": [63, 74, 75, 91, 92, 104, 112, 116, 122, 136, 147, 148, 153, 176, 186, "…", 685, 696, 711, 724, 751], "ζ = 1": [68, 70, 77, 86, 89, 98, 115, 124, 124, 124, 135, 155, 156, 168, 172, "…", 678, 682, 705, 706, 780]}, "(0, 0, ζ)": {"ζ = 0": [0, 0, 0, 46, 78, 86, 94, 123, 128, 129, 130, 136, 167, 175, 178, 187, 217, "…", 662, 702, 707, 736, 756], "ζ = 1/2*": [50, 57, 58, 75, 87, 89, 102, 110, 123, 127, 133, 148, 161, 171, 179, "…", 659, 698, 706, 719, 773], "ζ = 1": [68, 70, 77, 86, 89, 98, 115, 124, 124, 124, 135, 155, 156, 168, 172, "…", 678, 682, 705, 706, 780]}}, "density_of_states": {"bin_width_cm-1": 40, "percent_of_modes": [0, 2, 6, 4, 4, 5, 8, 8, 8, 6, 6, 6, 9, 9, 7, 5, 2, 2, 2, 0]}, "mean_frequency_cm-1": 391, "mean_frequency_by_element_cm-1": {"K": 101, "Li": 457, "Zr": 229, "O": 401}, "debye_temperature_of_the_mean_frequency_K": 749, "widest_gap_cm-1": 0, "zero_point_energy_meV_per_atom": 72.6, "vibrational_free_energy_meV_per_atom": {"50 K": 73, "100 K": 71, "200 K": 65, "298 K": 51, "600 K": -25, "1000 K": -181}, "vibrational_entropy_J_per_K_mol_atoms": {"50 K": 0.8, "100 K": 3.3, "200 K": 10.0, "298 K": 16.4, "600 K": 31.1, "1000 K": 43.2}, "isochoric_heat_capacity_J_per_K_mol_atoms": {"50 K": 1.9, "100 K": 5.9, "200 K": 13.8, "298 K": 18.3, "600 K": 22.9, "1000 K": 24.2}, "isochoric_specific_heat_at_298_K_J_per_g_K": 0.898, "mean_on_site_force_constant_N_per_m": {"K": 30, "Li": 94, "Zr": 393, "O": 174}, "rms_displacement_along_one_axis_at_298_K_Å": {"K": 0.156, "Li": 0.106, "Zr": 0.063, "O": 0.083}, "rms_displacement_along_one_axis_at_0_K_Å": {"K": 0.069, "Li": 0.079, "Zr": 0.033, "O": 0.057}, "rms_displacement_by_axis_at_298_K_Å": {"K": {"a": 0.146, "b": 0.181, "c": 0.137}, "Li": {"a": 0.095, "b": 0.115, "c": 0.106}, "Zr": {"a": 0.061, "b": 0.067, "c": 0.061}, "O": {"a": 0.077, "b": 0.087, "c": 0.084}}}, "ground_state": {"method": "r²SCAN", "program": "dft", "energy_above_hull_meV_per_atom": 0, "magnetic_order": "none"}, "notes_on_the_results": {"notes": ["The zone's boundary is listed only where a wave doubles the cell. The softest mode there has 73% of its kinetic energy on K, 12% on O and 12% on Li, and moves the atoms mostly along b. K moves furthest.", "The spectrum has no gap wider than 6 cm⁻¹."]}, "run_times": {"this_property": ["r²SCAN single point (33 atoms, 4×4×4 k-mesh): 23 s on 4 vCPUs (AMD EPYC).", "r²SCAN single point, 134 runs: from 13 s (33 atoms, 4×4×4 k-mesh) to 35 s (66 atoms, 32 k-points) on 16 vCPUs (AMD EPYC), summing to 52 min.", "r²SCAN DFPT permittivity and Born charges with their ground state (33 atoms, 32 k-points, further k-points of its own for the field's response): 18 s on 16 vCPUs (AMD EPYC).", "phonopy, phonon spectrum and thermal properties from given force constants (33 atoms): 26 s on 4 vCPUs (AMD EPYC).", "phonopy, phonon density of states from given force constants (33 atoms): 11 s on 4 vCPUs (AMD EPYC).", "phonopy, phonon dispersion from given force constants (33 atoms): 2 s on 4 vCPUs (AMD EPYC).", "Together these used 14 vCPU-hours."]}}